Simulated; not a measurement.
{"step": "H2* → 2 H*", "covered_by": "C2H5*, 6 in the cell, or 5.9 a nm²", "face": "Ru(0001)", "about": "Part of a network of reactions for the thermal atomic layer deposition of Ru on itself. The slab was cut from the crystal at rev-vdW-DF2's lattice (a = 2.711, c = 4.276 Å), and is 6.4 Å thick, with its lowest 50% of atoms held. In rev-vdW-DF2's tests of this slab with Cl, CO and an adatom, a finer k-mesh than the energies' moved an energy of adsorption by up to 0.01 eV (0.5%), a wider cell (where the site was the same) by 0.01 eV (0.6%), and more held layers by 0.07 eV (3.3%), where the percentages are of those energies' mean size.", "method": "Plane-wave PAW DFT in our DFT code. rev-vdW-DF2 made the structures and vibrations, from starts that learned potentials proposed, and r²SCAN+rVV10, optB88-vdW and RPBE are single points on those structures. optB88-vdW is close kin to rev-vdW-DF2, so their agreement shows little. RPBE has no dispersion, so it binds large fragments too weakly, to the slab and to each other. A star marks what is adsorbed. Energies are electronic, with no zero-point energy unless they say so. PET-MAD ran with D3 dispersion. The slab is Ru64, with its lowest 32 atoms held, in a cell of 1.02 nm² by 25 Å, with a dipole correction. Its k-mesh is 2×2 shifted for structures and 3×3 shifted for energies, which are extrapolated from a Gaussian smearing of 0.2 eV. Each energy had a search for lower electronic states. rev-vdW-DF2's also tested for a magnet, and the other methods have spin only where it found one. In a bond or a structure the slab's atoms are marked (s) and the layer's (l), and z is from the slab's highest atom under the layer alone. Atoms count as bonded within 1.22 times the sum of their covalent radii plus 0.1 Å, and hollows of different stacking aren't told apart. Wavenumbers are with the slab held still, so by the reduced mass the stretch of a bond to one of its atoms is too low, by up to about half where that atom is much the lighter. The layer is held still too, so the stretch of a heavy atom's bond to one of its light atoms can be several times too low. The layer's copies are spectators, and whatever the equation names is added to them. Every structure has that same count, which stay whole on the slab but are arranged anew, and its energy is taken against the layer alone, as its own search arranged it, which needn't be the lowest way. What is added can squeeze the spectators into the rest of a small cell, which can cost more than on a wide face at this coverage. Only a metal atom that is added, bare or in a complex, may bond to spectators, and not if one of its ligands is their like. Any other bond to one counts as another species, and so as another step. Whether such a layer would form, or last at a process's temperature, isn't tested here. Each reactant and product is at its lowest found, in a cell of its own with the whole layer. But H2* was sought by landing the free molecule, so a lower form may lie behind a barrier. A path may pass through such a form, and the values still count from the given one.", "the_layer_alone_in_rev-vdW-DF2": {"copies_by_their_bonds": {"C to 3 Ru; H to 1 Ru": 2, "C to 1 Ru": 2, "C to 3 Ru; H to 1 Ru (×2)": 1, "C to 2 Ru; H to 1 Ru": 1}}, "search": "The learned potential PET-MAD began 18 scans and 40 guesses with the bonds half made, tried tops in 112 further arrangements of the spectators, and refined the lowest. DFT tried 3 of its lowest paths, and a lower one may exist. Moves between sites, of the spectators too, are taken to be faster than the step.", "known_errors": ["Against 15 barriers of small molecules on Ru, Rh, Ir and NiAl, derived from measurements (three are those of functionals that match molecular beams, one of them RPBE), the mean absolute error was 0.41 eV (46% of the mean size) in rev-vdW-DF2, 0.50 (55%) in r²SCAN+rVV10, 0.35 (39%) in optB88-vdW and 0.16 (18%) in RPBE. On average rev-vdW-DF2 put the 7 from the gas 0.56 eV (77%) too low, the 5 splittings on the surface 0.29 eV (31%) too low and the 3 recombinations 0.28 eV (22%) too high. In rev-vdW-DF2, 29 differences between them of over 0.2 eV (0.87 on average) were 58% off, and 86% had the right sign. So rev-vdW-DF2 missed our pass mark (0.2 eV and 25%, with differences under 50% off and 85% right in sign). RPBE met it. Trends between faces are barely tested. No measured case had a halogen, a precursor or a large ligand, or was on Mo or a silicide.", "That check is of clean faces. Among spectators only two values were checked, water's binding among O on Ru and CO's barrier to burning among O on Rh (with 0.44 of a layer, against the measured 0.5), and the mean absolute error was 0.18 eV (20% of the mean size) in rev-vdW-DF2, 0.33 (37%) in r²SCAN+rVV10, 0.18 (21%) in optB88-vdW and 0.27 (30%) in RPBE. These are too few for a pass.", "A lower arrangement may exist. A fragment that is no step's reactant has seldom had such a start.", "Of 161 random states and tops on covered faces, a search twice as long from another seed found one lower by over 0.1 eV for 29 (18%), by 1.12 eV at most, and only a higher one for 25. It found one for 1 of the 2 that had none.", "In 14 random cases with no spin in the narrower cells, VASP's r²SCAN+rVV10 gave the saddles' heights over their two ends within 0.008 eV of this program's on average (1.0% of their mean size), and 0.04 eV at worst."], "outcome": "On the lowest proposed path DFT found no saddle, and its start relaxed straight to the products. The top is no stationary point: DFT relaxed it with its reacting coordinates held where PET-MAD's path was highest, and with springs on any other bond within the adsorbate that was about to part.", "top_above_the_reactants_eV": {"covered": {"rev-vdW-DF2": -0.04, "r²SCAN+rVV10": -0.19, "optB88-vdW": 0.05, "RPBE": 0.15, "range": "0.34 eV, 316% of their mean size (0.24 eV without RPBE)"}, "clean": {"rev-vdW-DF2": 0.04, "r²SCAN+rVV10": 0.02, "optB88-vdW": 0.05, "RPBE": 0.04}}, "top_above_the_free_molecule_eV": {"covered": {"rev-vdW-DF2": -0.11, "r²SCAN+rVV10": -0.25, "optB88-vdW": -0.05, "RPBE": 0.19, "range": "0.44 eV, 293% of their mean size (0.20 eV without RPBE)", "signs": "differ, but only by RPBE's"}, "clean": {"rev-vdW-DF2": -0.49, "r²SCAN+rVV10": -0.67, "optB88-vdW": -0.39, "RPBE": -0.25}}, "top_above_the_products_eV": {"covered": {"rev-vdW-DF2": 1.06, "r²SCAN+rVV10": 1.15, "optB88-vdW": 0.93, "RPBE": 1.12, "range": "0.22 eV, 21% of their mean size (0.22 eV without RPBE)"}, "clean": {"rev-vdW-DF2": 0.75, "r²SCAN+rVV10": 0.79, "optB88-vdW": 0.72, "RPBE": 0.7}}, "reaction_energy_eV": {"covered": {"rev-vdW-DF2": -1.1, "r²SCAN+rVV10": -1.34, "optB88-vdW": -0.88, "RPBE": -0.96, "range": "0.46 eV, 43% of their mean size (0.46 eV without RPBE)", "signs": "agree"}, "clean": {"rev-vdW-DF2": -0.71, "r²SCAN+rVV10": -0.77, "optB88-vdW": -0.67, "RPBE": -0.66}}, "rates": {"about": "By transition-state theory, at kT/h over the highest in free energy of the top and the two sides, with no tunnelling, diffusion or count of equivalent paths. Where two fragments meet, a constant is per site, and is to be multiplied by both coverages. The adsorbate's atoms vibrate harmonically on a rigid slab, with imaginary modes and those under 50 cm⁻¹ raised to that, which understates the entropy of what is loosely bound. They leave out the layer's own vibrations and the entropy of its arrangements.", "°C": [200, 300, 400], "forward": {"rev-vdW-DF2_zero_point_change_to_the_top_eV": -0.02, "rev-vdW-DF2_prefactor_over_the_top_at_300_°C_per_s": "7.6e+10", "log10_rate_constant_per_s": {"rev-vdW-DF2": [11.6, 11.4, 11.2], "r²SCAN+rVV10": [13.0, 12.7, 12.4], "optB88-vdW": [10.6, 10.6, 10.6], "RPBE": [9.5, 9.7, 9.8], "range": [3.5, 3.0, 2.6], "range_without_RPBE": [2.4, 2.1, 1.8]}}, "backward": {"rev-vdW-DF2_zero_point_change_to_the_top_eV": -0.07, "rev-vdW-DF2_prefactor_over_the_top_at_300_°C_per_s": "6.5e+13", "log10_rate_constant_per_s": {"rev-vdW-DF2": [3.1, 5.1, 6.5], "r²SCAN+rVV10": [2.0, 4.3, 5.8], "optB88-vdW": [4.5, 6.2, 7.4], "RPBE": [2.5, 4.6, 6.1], "range": [2.5, 1.9, 1.6], "range_without_RPBE": [2.5, 1.9, 1.6]}}, "from_the_gas": {"about": "Of an ideal gas that is trapped at every collision, and then either leaves or takes this step, on 15 sites a nm². It assumes a free way to where the path begins, which may be a ready hole in the layer, so the real chance may be orders of magnitude lower.", "collisions_per_site_and_s_at_10_Pa": [57000.0, 52000.0, 48000.0], "log10_chance_per_collision_if_the_way_in_is_free": {"rev-vdW-DF2": [-0.3, -0.3, -0.4], "r²SCAN+rVV10": [0.0, 0.0, -0.1], "optB88-vdW": [-0.7, -0.7, -0.8], "RPBE": [-3.2, -2.8, -2.5], "range": [3.2, 2.8, 2.4], "range_without_RPBE": [0.7, 0.7, 0.7]}}}, "in_rev-vdW-DF2": {"apart": {"H2*": "it lies clear of the slab", "H*": "H to 3 Ru"}, "along_the_path": {"top": {"eV_against_the_top_on_the_structures_mesh": 0.0, "parting_H1–H2_Å": 1.08, "bonded": "H to 1 Ru (×2)"}, "after": {"eV_against_the_top_on_the_structures_mesh": -0.65, "parting_H1–H2_Å": 2.71, "bonded": "H to 3 Ru (×2)"}}, "at_the_top": {"bonds_to_the_slab_Å": {"H1–Ru(s)": [1.68], "H2–Ru(s)": [1.67]}, "bader_charge_e": -0.14, "bader_charges_e": {"H1": -0.05, "H2": -0.09}, "work_function_eV": {"the_layer_alone": 3.65, "with_it": 3.74}, "wavenumbers_cm-1": "543i 146 252 465 1843 1879", "to_the_nearest_spectators_Å": ["H2–H(l) 2.26", "H2–H(l) 2.27", "H1–H(l) 2.42"], "structure_Å": "H1 0.00 0.00 1.36; H2 -0.97 -0.42 1.57; Ru(s) -0.66 -0.60 -0.06; H(l) -0.12 -2.35 2.39; H(l) -2.06 0.98 2.98; H(l) 2.13 -0.20 2.49"}}, "notes": ["H2* is bound differently on the clean face (H to 1 Ru (×2)), so the two faces' values are of unlike states.", "Where a top lies below the reactants or the products, the barrier is only the rise to the higher of those."], "doubts": ["The barrier to getting through the layer from the gas has no estimate here, and may be what limits this step.", "Some of these results are doubtful; see the notes after them."], "notes_on_the_results": {"doubts": ["H2* has an imaginary mode, of 82i cm⁻¹, so a lower structure may lie near.", "In rev-vdW-DF2 3 of 5 starts of H2* didn't stay as they were. The lowest of those became 2 H*, 0.56 eV below the given state, which may be short-lived.", "On PET-MAD 9 of 40 starts of H2* on the clean face broke up, so it may split as it lands. Its state is only the lowest that stayed whole."]}, "run_times": ["a search for a fragment's layers with the learned potential PET-MAD (141 atoms): 2,943 s on 16 vCPUs (AMD EPYC).", "anneals by molecular dynamics, and relaxations with a learned potential, and not DFT (106 atoms): 96 s on one shared H100.", "relaxations with a learned potential, and not DFT (106 atoms): 2 s on one shared H100.", "rev-vdW-DF2 relaxation of a slab in our DFT code, 4 runs (106 atoms): 75 to 113 s each on 16 vCPUs (AMD EPYC).", "rev-vdW-DF2 single point on a slab in our DFT code, with a search for lower electronic states, 3 runs (106 to 108 atoms): 28 to 481 s each on 16 vCPUs (AMD EPYC, Intel Xeon).", "a search for a fragment's poses with the learned potential PET-MAD (66 atoms): 158 s on 16 vCPUs (AMD EPYC).", "a search for a step's saddles with the learned potential PET-MAD, 2 runs (66 to 108 atoms): 365 to 1,205 s each on 16 vCPUs (AMD EPYC, Intel Xeon).", "a search for a fragment's poses among spectators with the learned potential PET-MAD (108 atoms): 754 s on 16 vCPUs (Intel Xeon).", "rev-vdW-DF2 search for a saddle and its ends in our DFT code, with the learned potential PET-MAD choosing the steps (108 atoms): 2,242 s on 16 vCPUs (AMD EPYC).", "r²SCAN+rVV10 single point on a slab in our DFT code, with a search for lower electronic states, 2 runs (106 to 108 atoms): 183 to 298 s each on 16 vCPUs (AMD EPYC, Intel Xeon).", "optB88-vdW single point on a slab in our DFT code, with a search for lower electronic states, 2 runs (106 to 108 atoms): 52 to 59 s each on 16 vCPUs (AMD EPYC).", "RPBE single point on a slab in our DFT code, with a search for lower electronic states, 2 runs (106 to 108 atoms): 40 to 93 s each on 16 vCPUs (AMD EPYC, Intel Xeon).", "rev-vdW-DF2 force constants of an adsorbate by finite differences in our DFT code (108 atoms): 190 s on 16 vCPUs (AMD EPYC)."]}